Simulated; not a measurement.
{"formula": "KPb2PuBr8", "space_group": "P2/m", "property": "magnetic ground state among collinear orders", "method": {"name": "r²SCAN+rVV10", "program": "dft", "known_error": "On compounds of Ce, Yb and the actinides in our tests, it told rightly whether a magnet has a net moment or is an antiferromagnet in 29 of 41, and gave moments to 30 of 43 that have no magnetic order."}, "notes": ["The moments are spins alone, and a site's is that within a sphere whose radius is about 0.4 of its atom's shortest bond.", "The values with spin–orbit coupling rest on a further run, with no atom moved and the spins started along c. All the others leave it out. A small change in an actinide's spin doesn't show that the coupling matters little.", "A partly filled 5f shell has several states in r²SCAN, and a calculation can end in one that is up to 0.1 eV per atom above the lowest, with another gap and another ranking of the magnetic orders.", "The moments on plutonium are the spins alone, without the orbital moment, which opposes the spin and is usually as large or larger. The real moments on plutonium, and their order, may be quite different, or they may vanish. With five 5f electrons plutonium's real moment is about 1 μB at most, and with six it is zero, so a larger spin here doesn't mean a larger real moment.", "r²SCAN puts the filled 5f levels of plutonium too high and the empty ones too low, so the real gap may be much wider than r²SCAN's, as it was by 1.5 to 2 eV in our tests of three dioxides.", "With spin–orbit coupling a gap in r²SCAN+rVV10 is usually too narrow, so it needn't be nearer the real one than the gap without."], "caution": "Some of these results are doubtful; see the notes after them.", "structure": {"cell": {"a": 6.769, "b": 9.144, "c": 7.072, "beta": 90.63}, "sites": [["K", "1a", 0, 0, 0], ["Pb", "2l", 0.5, 0.2455, 0.5], ["Pu", "1b", 0, 0.5, 0], ["Br", "2m", 0.2559, 0, 0.6286], ["Br", "2n", 0.234, 0.5, 0.6606], ["Br", "4o", 0.2526, 0.272, 0.1432]], "relaxed_in": "r²SCAN+rVV10", "starting_structure": "a calculated one from the Alexandria database"}, "values": {"magnetic_order": "ferromagnetic", "kind_of_order_is_decided_in_this_method": false, "net_moment_μB_per_formula_unit": 5.0, "magnetisation_T": 0.13, "site_moments_μB": {"Pu": 4.8}, "with_spin_orbit": {"sizes_of_spin_moments_μB": {"Pu": 4.63}, "net_spin_moment_μB_per_formula_unit": 4.85}, "without_it_on_the_same_k_points": {"sizes_of_spin_moments_μB": {"Pu": 4.8}, "net_spin_moment_μB_per_formula_unit": 5.0}, "list_of_orders": [{"order": "spins opposed in all of the Pu–Pu pairs at 6.77 Å, none at 7.07 Å and all at 9.14 Å", "energy_meV_per_magnetic_atom": -0.4}, {"order": "spins opposed in all of the Pu–Pu pairs at 6.77 Å, none at 7.07 Å and none at 9.14 Å", "energy_meV_per_magnetic_atom": -0.4}, {"order": "spins opposed in none of the Pu–Pu pairs at 6.77 Å, all at 7.07 Å and all at 9.14 Å", "energy_meV_per_magnetic_atom": -0.3}, {"order": "spins opposed in none of the Pu–Pu pairs at 6.77 Å, all at 7.07 Å and none at 9.14 Å", "energy_meV_per_magnetic_atom": -0.3}, {"order": "parallel spins", "energy_meV_per_magnetic_atom": 0}]}, "ground_state": {"method": "r²SCAN+rVV10", "program": "dft", "energy_above_hull_meV_per_atom": 66}, "notes_on_the_results": {"notes": ["By their coarse meshes of k-points, the list's energies can be several meV off.", "The lowest orders that were compared lie within 1 meV per magnetic atom of each other, so in this method the crystal would order only below about 10 K, if at all, unless other pairs of spins couple more strongly.", "The magnetic order is undecided, since the lowest states are too close to rank with confidence. One of them has opposed spins and no net moment, and the values are for another.", "No state is clearly lower than this one, of those found from eight collinear starts. The list's distances and energies, per Pu, are from rougher runs with fewer k-points, on the structure relaxed from parallel spins. With the full k-points, and relaxed only where that promised a gain, the best other state lies 0.3 meV per Pu lower. That is so slight that parallel spins are shown by convention. The gap depends on the order: in r²SCAN+rVV10 and on the same k-points, another state, with opposed spins and no net moment, has a gap that is 0.06 eV wider. The list leaves out further states, from 0.0 up."]}}